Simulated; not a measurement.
{"formula": "DyCuS2", "space_group": "Pnma", "property": "electronic permittivity and Born charges", "method": {"name": "HSE06 perturbation theory, with the ions held, on the structure from r²SCAN", "program": "our DFT code", "known_error": "In our tests of HSE06 on 19 crystals without moments, the electronic permittivity was typically 2% from the measured one, and at worst 35% too low, but no tested crystal had 4f in the core."}, "notes": ["The indices and the reflectance, at normal incidence, hold well below the gap and above the vibrations, and the polarisability is by Clausius and Mossotti's relation. A single permittivity is a mean over directions, and the single index and the reflectance follow from the mean electronic permittivity. The principal indices are listed lowest first, and the birefringence is their spread.", "Tensors have x along a and y in the plane of a and b, and a Born tensor is that of the atom at its site's listed position, with a row for each direction of the field. An element's sites are numbered in the structure's order.", "The structure's stability wasn't tested in HSE06.", "The remaining notes are on the crystal's structure and ground state.", "Dy is calculated as trivalent, with its 4f electrons held in the core, so their moment and levels are left out. Its PAW file is pslibrary's, regenerated with an added f projector that was set by agreement with VASP.", "r²SCAN puts Cu's and Ag's filled d levels too high, so such a compound's gap is typically 0.6 to 1.1 eV too narrow, and can close."], "structure": {"cell": {"a": 13.418, "b": 3.94, "c": 6.237}, "sites": [["Dy", "4c", 0.1341, 0.25, 0.0013], ["Cu", "4c", 0.4567, 0.25, 0.1241], ["S", "4c", 0.2973, 0.25, 0.2564], ["S", "4c", 0.4608, 0.25, 0.7466]], "relaxed_in": "r²SCAN", "starting_structure": "a calculated one from the Materials Project"}, "values": {"electronic_permittivity": 6.39, "refractive_index": 2.53, "principal_refractive_indices": [2.441, 2.564, 2.577], "birefringence": 0.136, "reflectance_below_the_gap": 0.188, "electronic_polarisability_Å3_per_formula_unit": 12.6, "electronic_permittivity_tensor": [[5.96, 0, 0], [0, 6.64, 0], [0, 0, 6.58]], "born_charges_e": [{"site": "Dy", "mean": 4.1, "tensor": [[4.04, 0, 0.22], [0, 4.38, 0], [0.38, 0, 3.87]]}, {"site": "Cu", "mean": 0.7, "tensor": [[0.59, 0, -0.04], [0, 0.82, 0], [-0.02, 0, 0.68]]}, {"site": "S1", "mean": -2.44, "tensor": [[-2.59, 0, -1.05], [0, -2.48, 0], [-0.97, 0, -2.25]]}, {"site": "S2", "mean": -2.35, "tensor": [[-2.04, 0, -0.25], [0, -2.72, 0], [-0.09, 0, -2.3]]}]}, "ground_state": {"method": "r²SCAN", "program": "our DFT code", "energy_above_hull_meV_per_atom": 0, "magnetic_order_without_4f_moments": "none"}, "notes_on_the_results": {"notes": ["The field's first k-mesh was too coarse, so HSE06's response is from a finer one.", "The remaining notes are on the crystal's structure and ground state.", "The crystal's relaxation began in space group P2_12_12_1 with 16 atoms in the primitive cell, and ended within 0.03 Å of the higher symmetry of space group Pnma."]}, "run_times": {"this_property": ["Our DFT code, HSE06 single point (16 atoms, 12 k-points): 59 s on 16 vCPUs (Intel Xeon).", "Our DFT code, HSE06 DFPT permittivity and Born charges with their ground state (16 atoms, 12 k-points): 14 min on 16 vCPUs (Intel Xeon).", "Our DFT code, HSE06 DFPT permittivity and Born charges with their ground state (16 atoms, 64 k-points): 57 min on 32 vCPUs (Intel Xeon).", "Our DFT code, r²SCAN DFPT permittivity and Born charges with their ground state (16 atoms, 12 k-points): 4.7 min on 4 vCPUs (Intel Xeon).", "Our DFT code, r²SCAN DFPT permittivity and Born charges with their ground state (16 atoms, 48 k-points, 384-point k-mesh for the field's response in a reduced basis): 4.0 min on 16 vCPUs (AMD EPYC).", "Together these used 36 vCPU-hours."]}}